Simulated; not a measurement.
{"formula": "Mg3MnH7", "space_group": "P6_3/mmc", "property": "spin–orbit splittings at the band edges", "method": {"name": "r²SCAN with spin–orbit coupling", "program": "dft", "known_error": "In our tests on 11 semiconductors with no atom heavier than tellurium, r²SCAN's split-off energies were typically 5% under the measured ones (in Carrier and Wei, arXiv:cond-mat/0403409), while its gaps are usually too narrow, and its spin splittings have had only one test against measurement (Sakano et al., arXiv:1205.3005)."}, "notes": ["The bands, and so the gap, were made self-consistent with spin–orbit coupling, with no atom moved.", "The crystal has an inversion, which with time reversal keeps every level twofold, so no band's spins are split.", "The remaining notes are on the crystal's structure and ground state.", "The gap in r²SCAN is typically 20 to 30% too narrow, by our tests."], "values": {"r²SCAN_gap_without_the_coupling_eV": 2.1, "r²SCAN_gap_with_the_coupling_eV": 2.1, "valence_top_at": "M", "conduction_bottom_at": "M", "valence_spin_splitting_meV": 0, "valence_spin_splitting_coefficient_α_eV_Å": 0, "conduction_spin_splitting_meV": 0, "conduction_spin_splitting_coefficient_α_eV_Å": 0}, "structure": {"cell": {"a": 4.646, "c": 10.197}, "sites": [["Mg", "2b", 0, 0, 0.25], ["Mg", "4f", "1/3", "2/3", 0.0655], ["Mn", "2a", 0, 0, 0], ["H", "2c", "1/3", "2/3", 0.25], ["H", "12k", 0.1633, 0.3266, 0.5932]], "relaxed_in": "r²SCAN", "starting_structure": "a calculated one from the Materials Project"}, "ground_state": {"method": "r²SCAN", "program": "dft", "energy_above_hull_meV_per_atom": 0, "magnetic_order": "none"}, "notes_on_the_results": {"notes": ["Without the coupling, neither edge is a threefold level that lies clear of the other bands, so no split-off energy is given."]}, "run_times": {"this_property": ["r²SCAN+SOC single point with band energies (22 atoms, 75 k-points, with a search for the band edges over many further k-points): 6 s on 16 vCPUs (AMD EPYC)."]}}